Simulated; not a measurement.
{"formula": "PdAgAl2", "space_group": "P4/mmm", "property": "orbital make-up of the electronic states", "method": {"name": "r²SCAN, with Löwdin's projections of the states", "program": "our DFT code", "known_error": "In our tests on 61 crystals, our DFT code and VASP agreed within 0.05 eV on a centre and 1 point on a share nine times in ten, but another choice of orbitals often changes a share by 10 to 60% of itself, and typically moves a centre by 0.1 eV, or by 0.3 for an early metal's d and 0.7 for a metal's p."}, "notes": ["Our DFT code projects the states on free atoms' orbitals, made orthogonal by Löwdin's method, and our own script averages over energy, so counts and shares are approximate.", "A shell's centre is the mean energy of the middle 80% of its filled states, over all its element's atoms, and its marks are the means around their 10% and 90% points. Its count includes its share of the bonds, so a formally empty shell has one too.", "Energies are from the Fermi level, and states are counted down to −12 eV, or −17 for Al 3p. A shell may have gaps between its marks, so its centre is a mean and needn't be a level. Weight in a distant band can pull a mark far out, and the centre too.", "Densities of states are of both spins, and are converged to about 5%, except beside narrow peaks and in dips. Those at the Fermi level are averaged over about 0.1 eV, so beside a steep edge they take in its tail.", "The rest of the states lies in shells that aren't named, such as most elements' outer s, or in no orbital, as between the atoms. Most metals' empty p shells aren't projected on, so their neighbours' counts and shares take in part of that weight."], "values": {"filled_shells": {"Pd 4d": {"electrons_per_atom": 9.4, "centre_eV": -4.36, "lower_mark_eV": -6.3, "upper_mark_eV": -2.5}, "Ag 4d": {"electrons_per_atom": 9.7, "centre_eV": -6.22, "lower_mark_eV": -7.4, "upper_mark_eV": -4.7}, "Al 3p": {"electrons_per_atom": 2.4, "centre_eV": -4.38, "lower_mark_eV": -8.3, "upper_mark_eV": -0.9}}, "states_at_the_fermi_level_per_eV_per_atom": 0.2, "mean_states_per_eV_per_atom_in_ranges_from_the_fermi_level": {"−1.5 to 0 eV": 0.29, "−0.3 to 0 eV": 0.22, "0 to 0.3 eV": 0.18, "0 to 1.5 eV": 0.21}, "shares_at_the_fermi_level_percent": {"Al 3p": 57, "Pd 4d": 15, "Ag 4d": 5, "the rest": 23}, "states_at_the_fermi_level_per_eV_per_atom_of_its_element": {"Pd 4d": 0.12, "Ag 4d": 0.04, "Al 3p": 0.22}}, "structure": {"cell": {"a": 3.104, "c": 6.266}, "sites": [["Pd", "1a", 0, 0, 0], ["Ag", "1b", 0, 0, 0.5], ["Al", "2h", 0.5, 0.5, 0.2328]], "relaxed_in": "r²SCAN", "starting_structure": "a calculated one from the Alexandria database"}, "ground_state": {"method": "r²SCAN", "program": "our DFT code", "energy_above_hull_meV_per_atom": 66, "magnetic_order": "none"}, "notes_on_the_results": {"notes": ["Within 1.5 eV of the Fermi level the density of states, per eV and atom and averaged over about 0.1 eV, is highest (0.51) at the upper end of that range. Within 1.5 eV of the Fermi level it is lowest (0.13) at +0.95 eV."]}, "run_times": {"this_property": ["Our DFT code, r²SCAN single point with density of states (4 atoms, 726 k-points, 4,851-point k-mesh for the density of states): 14 s on 4 vCPUs (AMD EPYC)."]}}